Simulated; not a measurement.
{"formula": "ScPd3Zn2", "space_group": "Cmmm", "property": "Bader charges", "method": {"name": "r²SCAN, with Bader's analysis of the density", "program": "our DFT code", "known_error": "In our tests on over 100 crystals, our DFT code's and VASP's mean charges of an element differed by 0.01 e in the median, and by about 0.3 e at most, in perchlorates, where our DFT code's match a calculation with all the electrons."}, "notes": ["Sites are numbered by element in the order of the structure's list, and are given only where an element's atoms differ by 0.05 e or more.", "A Bader charge is not an oxidation state: in a salt it's usually smaller, and in an alloy it also counts how the atoms share the space.", "Our own script averages the atoms' charges, and gives any maximum of the density on a bond between two like atoms of a non-metal or metalloid to those atoms.", "Electrons between the atoms, as in an electride, count as an atom's unless the density has a maximum there."], "values": {"mean_charges_e": {"Sc": 1.62, "Pd": -0.73, "Zn": 0.28}, "charges_of_unlike_sites_e": {"Pd1": -0.87, "Pd2": -0.66}, "mean_basin_volumes_Å3": {"Sc": 9.8, "Pd": 18.4, "Zn": 12.6}}, "structure": {"cell": {"a": 4.111, "b": 12.174, "c": 3.607}, "sites": [["Sc", "2a", 0, 0, 0], ["Pd", "2c", 0.5, 0, 0.5], ["Pd", "4j", 0, 0.1698, 0.5], ["Zn", "4i", 0, 0.3309, 0]], "relaxed_in": "r²SCAN", "starting_structure": "a calculated one, made by putting other elements into a structure from the Materials Project or the Crystallography Open Database and relaxing it with the learned potential PET-OMat"}, "ground_state": {"method": "r²SCAN", "program": "our DFT code", "energy_above_hull_meV_per_atom": 15, "magnetic_order": "none"}, "run_times": {"this_property": ["Our DFT code, r²SCAN single point with Bader charges (6 atoms, 972 k-points): 26 s on 4 vCPUs (AMD EPYC)."]}}